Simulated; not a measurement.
{"formula": "PrBO3", "space_group": "Pnma", "property": "Seebeck coefficient against doping and temperature", "of": {"carriers": "holes"}, "method": {"name": "Boltzmann equation at a constant relaxation time, on r²SCAN's bands with spin–orbit coupling", "program": "VASP 6.6.1 and BoltzTraP2 26.3.1", "known_error": "In our only tests with gaps over 1 eV in r²SCAN, on three oxides and TiCoSb, whose gaps reach 2.2 eV, it fell short of all 14 measured coefficients, typically by a third."}, "notes": ["The bands are VASP's, with its own PAW files, since our DFT code can't give spin–orbit coupling with the PAW files that we made to hold 4f in the core. So their gap without the coupling can differ from the ground state's.", "BoltzTraP2 interpolated the bands from 151 k-points that symmetry leaves distinct, and misses further points near the edges by about 2 meV.", "Each mass is that of one parabolic band with as many holes and the same conductivity or Seebeck coefficient.", "While one sign of carrier conducts, the coefficient depends on how the relaxation time changes with energy, and not on its length. The second set of values has scattering in proportion to the density of states, which in doped crystals missed measurements by more, nearly always falling short, and sometimes had the wrong sign.", "Doping only moves the Fermi level in the static crystal's bands, which is crude at 10²¹ per cm³. Phonon drag and polarons are left out, and whether the crystal can be so doped or so heated isn't calculated.", "The remaining notes are on the crystal's structure and ground state.", "Pr is calculated as trivalent, with its 4f electrons held in the core, so their moment and levels are left out. Its PAW file is pslibrary's, regenerated with an added f projector that was set by agreement with VASP.", "Pr's filled 4f level can really lie above the anions' bands, and narrow the gap greatly.", "The gap in r²SCAN is usually too narrow, unless a real 4f level lies inside it."], "caution": "Some of these results are doubtful; see the notes after them.", "values": {"net_doping_per_cm3": [1e+18, 1e+19, 1e+20, 1e+21], "seebeck_coefficient_microvolt_per_K": {"300 K": [639, 441, 246, 85], "600 K": [722, 524, 327, 143], "900 K": [768, 569, 372, 180]}, "seebeck_coefficient_with_scattering_by_density_of_states_microvolt_per_K": {"300 K": [598, 400, 207, 41], "600 K": [674, 476, 279, 99], "900 K": [723, 524, 327, 139]}, "seebeck_coefficient_by_axis_microvolt_per_K": {"a": {"300 K": [659, 461, 267, 95], "600 K": [737, 539, 342, 151], "900 K": [794, 596, 399, 211]}, "b": {"300 K": [645, 447, 252, 93], "600 K": [734, 535, 338, 155], "900 K": [779, 581, 383, 190]}, "c": {"300 K": [630, 431, 236, 70], "600 K": [702, 504, 307, 120], "900 K": [745, 547, 349, 157]}}, "conductivity_over_relaxation_time_1e18_per_ohm_m_s": {"300 K": [0.021, 0.21, 2.0, 17], "600 K": [0.017, 0.17, 1.7, 15], "900 K": [0.015, 0.15, 1.5, 13]}, "conductivity_over_relaxation_time_by_axis_1e18_per_ohm_m_s": {"a": {"300 K": [0.0014, 0.014, 0.14, 1.5], "600 K": [0.0014, 0.014, 0.14, 1.3], "900 K": [0.0013, 0.013, 0.13, 1.2]}, "b": {"300 K": [0.034, 0.34, 3.4, 31], "600 K": [0.031, 0.31, 3.1, 29], "900 K": [0.028, 0.28, 2.8, 26]}, "c": {"300 K": [0.026, 0.26, 2.6, 19], "600 K": [0.02, 0.2, 1.9, 16], "900 K": [0.015, 0.15, 1.5, 13]}}, "fermi_level_below_the_valence_band_top_eV": {"300 K": [-0.13, -0.07, -0.01, 0.1], "600 K": [-0.32, -0.2, -0.08, 0.07], "900 K": [-0.53, -0.35, -0.17, 0.04]}, "conductivity_mass_in_electron_masses": {"300 K": [1.4, 1.4, 1.4, 1.6], "600 K": [1.6, 1.6, 1.6, 1.8], "900 K": [1.9, 1.9, 1.9, 2.1]}, "seebeck_mass_in_electron_masses": {"300 K": [3.1, 3.1, 3.0, 3.0], "600 K": [2.9, 2.9, 2.9, 2.8], "900 K": [2.8, 2.8, 2.8, 2.7]}, "highest_power_factor_over_relaxation_time_1e10_W_per_m_K2_s": {"300 K": 15, "600 K": 32, "900 K": 43}, "doping_at_that_power_factor_per_cm3": {"300 K": 3e+20, "600 K": 7e+20, "900 K": 1e+21}, "seebeck_coefficient_at_that_power_factor_microvolt_per_K": {"300 K": 155, "600 K": 165, "900 K": 180}, "gap_of_these_bands_eV": 5.21}, "structure": {"cell": {"a": 5.799, "b": 5.074, "c": 8.178}, "sites": [["Pr", "4c", 0.2428, 0.25, 0.0846], ["B", "4c", 0.0837, 0.25, 0.7384], ["O", "4c", 0.0992, 0.25, 0.5717], ["O", "8d", 0.0878, 0.0167, 0.8234]], "relaxed_in": "r²SCAN", "starting_structure": "a calculated one from the Materials Project"}, "ground_state": {"method": "r²SCAN", "program": "our DFT code", "energy_above_hull_meV_per_atom": 0, "magnetic_order_without_4f_moments": "none"}, "notes_on_the_results": {"notes": ["The bands have a gap of 5.21 eV, against a gap of 5.23 eV without spin–orbit coupling. The 4f electrons of Pr are held in the core. That leaves out their moments, which would scatter the carriers, and their levels, which may lie in the gap and trap them.", "Within 0.3 eV of their top, the valence bands have maxima at the zone-boundary point k = (0.5, 0, 0) (one valley, shared by 2 bands), at the zone-boundary point k = (0, 0, 0.5) (one valley, 0.15 eV lower) and at a point near k = (0, 0, 0.25) (2 valleys, 0.27 eV lower). Here k is in the reciprocal axes of the conventional cell. Valleys with a barrier of under 15 meV between them count as one.", "The values without an axis are for grains of all orientations side by side. It can conduct under 5% as well along a as it does at best, so the coefficient there is of little use.", "The highest power factor is sought among the dopings of 10¹⁷ to 10²¹ per cm³ that give the coefficient the carriers' own sign, and leave the Fermi level within 0.5 eV of the gap. At 900 K it is still rising at one of those limits.", "The remaining notes are on the crystal's structure and ground state.", "Only estimates put some other structures of this formula higher, so one may still be lower. They rest on stored DFT results in VASP's r²SCAN, shifted by a fit to the scale of our DFT code's r²SCAN. Only the shift depends on structures that a learned potential relaxed."]}, "run_times": {"this_property": ["VASP, r²SCAN single point, 2 runs (20 atoms): 1.7 min (24 k-points, light settings) and 6.0 min (90 k-points) on 4 vCPUs.", "VASP, r²SCAN single point with band energies (20 atoms, 36 k-points, bands at 92 k-points): 11 min on 4 vCPUs (Intel Xeon).", "VASP, r²SCAN+SOC single point with band energies, 3 runs (20 atoms, 36 k-points): from 12 min (bands at 21 k-points) to 31 min (bands at 116 k-points) on 16 vCPUs, summing to 55 min.", "BoltzTraP2, band interpolation and Boltzmann transport (20 atoms, 16 bands, 151 irreducible k-points): 5 s on 4 vCPUs (AMD EPYC).", "BoltzTraP2, band interpolation and search for valleys (20 atoms, 16 bands, 151 irreducible k-points): 3 s on 4 vCPUs (AMD EPYC).", "Together these used 16 vCPU-hours."]}}